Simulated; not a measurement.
{"formula": "TlCu3S2", "space_group": "C2/m", "property": "elastic stiffness", "method": {"name": "r²SCAN, from the stresses under strains of about 1% with the atoms relaxed, at 0 K", "program": "dft", "known_error": "In our tests of r²SCAN on semiconductors and insulators without moments, the bulk modulus was typically 6% from the measured one (167 crystals), and the shear modulus 4%, mostly too high (57)."}, "notes": ["The constants are the independent ones, in Voigt's notation, with x along a and y in the plane of a and b.", "The first three moduli are a polycrystal's, as Hill's means of Reuss's and Voigt's bounds, and they give the sound speeds and the Debye temperature. The hydrostatic bulk modulus is a single crystal's, in the limit of zero pressure. The minimum conductivity is Cahill's estimate of what vibrations alone would carry in the same solid fully disordered, at high temperature, and isn't the crystal's.", "An elastically stable crystal can still have unstable vibrations.", "The values leave out spin–orbit coupling.", "The remaining notes are on the crystal's structure and ground state.", "r²SCAN puts Cu's and Ag's filled d levels too high, so such a compound's gap is typically 0.6 to 1.1 eV too narrow, and can close.", "With spin–orbit coupling a gap in r²SCAN is usually too narrow, so it needn't be nearer the real one than the gap without."], "caution": "The crystal's structure or ground state is in some doubt; see the notes after the results.", "values": {"bulk_modulus_GPa": 50.4, "shear_modulus_GPa": 17.4, "young_modulus_GPa": 46.9, "poisson_ratio": 0.34, "elastically_stable": true, "elastic_constants_GPa": {"C11": 99.8, "C12": 30.6, "C13": 38.5, "C22": 92.8, "C23": 33.7, "C33": 63.3, "C44": 12.6, "C55": 15.1, "C66": 17.0, "C15": -2.3, "C25": 4.8, "C35": 1.1, "C46": 5.5}, "density_g_per_cm3": 7.07, "hydrostatic_bulk_modulus_GPa": 49.5, "bulk_modulus_bounds_GPa": [49.5, 51.3], "shear_modulus_bounds_GPa": [15.7, 19.1], "universal_anisotropy_index": 1.1, "bulk_over_shear_modulus": 2.89, "young_moduli_along_x_y_z_GPa": [74.2, 72.1, 42.7], "linear_compressibilities_along_x_y_z_per_TPa": [4.29, 5.78, 10.1], "longitudinal_sound_speed_km_per_s": 3.23, "transverse_sound_speed_km_per_s": 1.57, "mean_sound_speed_km_per_s": 1.76, "debye_temperature_K": 201, "minimum_lattice_thermal_conductivity_W_per_m_K": 0.52}, "structure": {"cell": {"a": 14.425, "b": 3.808, "c": 8.417, "beta": 110.99}, "sites": [["Tl", "4i", 0.1393, 0, 0.0504], ["Cu", "4i", 0.0584, 0, 0.4046], ["Cu", "4i", 0.3131, 0, 0.5769], ["Cu", "4i", 0.4115, 0, 0.3625], ["S", "4i", 0.1865, 0, 0.6678], ["S", "4i", 0.4757, 0, 0.7681]], "relaxed_in": "r²SCAN", "starting_structure": "a calculated one from the Materials Project"}, "ground_state": {"method": "r²SCAN", "program": "dft", "energy_above_hull_meV_per_atom": 9, "magnetic_order": "none"}, "notes_on_the_results": {"notes": ["The remaining notes are on the crystal's structure and ground state.", "Learned potentials relaxed some other structures of this formula and put them higher, and DFT didn't calculate them, so one may still be lower."]}, "run_times": {"this_property": ["r²SCAN relaxation in a fixed cell for the elastic constants, 9 runs (12 atoms, 288 k-points): from 14 s (1 step) to 42 s (5 steps) on 16 vCPUs (AMD EPYC), summing to 4.5 min."]}}